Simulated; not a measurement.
{"formula": "CeIr2", "space_group": "Fd-3m", "property": "relaxed structure and ground state", "method": {"name": "rVV10", "program": "VASP 6.6.1", "in_general": "The crystal is relaxed with density functional theory in VASP, a plane-wave PAW code, using rVV10, a nonlocal van der Waals functional, with spin. DFT starts from a learned potential's guess (PET-MAD or PET-OMat) where that lies near the starting structure, and from the starting structure too where the guess goes far. A few collinear magnetic orders are tried wherever a moment survives, and the relaxation keeps the starting symmetry unless such an order lowers it. All this is at 0 K, for perfectly ordered crystals, without zero-point energy, spin–orbit coupling or a Hubbard U. VASP gives the energies, forces and stresses, and our own optimiser moves the atoms and the cell, with the stress corrected for the finite cutoff."}, "notes": ["Ce's 4f electrons are in the valence. Functionals often place such levels poorly, and we haven't tested rVV10 on them."], "values": {"volume_Å3_per_atom": 19.11, "density_g_per_cm3": 15.19, "formation_energy_eV_per_atom": -0.784, "band_gap_eV": 0.0, "magnetic_order": "none"}, "structure": {"origin_choice": 2, "cell": {"a": 7.712}, "sites": [["Ce", "8a", 0.125, 0.125, 0.125], ["Ir", "16d", 0.5, 0.5, 0.5]], "relaxed_in": "rVV10", "starting_structure": "a calculated one from the Materials Project", "before_relaxation": {"space_group": "Fd-3m", "origin_choice": 2, "cell": {"a": 7.595}, "sites": [["Ce", "8a", 0.125, 0.125, 0.125], ["Ir", "16d", 0.5, 0.5, 0.5]]}}, "notes_on_the_results": {"notes": ["Relaxed CeIr₂: space group Fd-3m, 6 atoms in the primitive cell, 19.11 Å³ per atom, 15.19 g/cm³", "Neighbours: Ce has 12 Ir at 3.20 Å and 4 Ce at 3.34 Å. Ir has 6 Ir at 2.73 Å and 6 Ce at 3.20 Å [icosahedron].", "Formation energy: −0.784 eV per atom, from fcc Ce (space group Fm-3m) and fcc Ir (space group Fm-3m).", "Magnetism: no moments. No lower state came from starting with parallel or opposed spins.", "Band gap (rVV10): none, so it is a metal. The density of states at the Fermi level, averaged over about 0.1 eV, is 2.00 per eV per atom."]}, "run_times": {"this_calculation": ["VASP, rVV10 single point, 8 runs: from 71 s (6 atoms, 6×6×6 k-mesh, light settings) to 19 min (12 atoms, 108 k-points, spin-polarised, light settings) on 16 vCPUs (AMD EPYC), summing to 50 min.", "The learned potential PET-OMat, finite-difference Hessian to precondition DFT's relaxation (6 atoms): 14 s on 4 vCPUs (AMD EPYC).", "VASP, rVV10 relaxation (6 atoms, 6×6×6 k-mesh, 3 steps): 3.2 min on 16 vCPUs (AMD EPYC).", "VASP, rVV10 single point with band energies (6 atoms, 7×7×7 k-mesh, bands at 45 k-points): 2.1 min on 16 vCPUs (AMD EPYC).", "Together these used 15 vCPU-hours."]}}